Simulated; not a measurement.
{"formula": "MnNpBr6", "space_group": "R-3", "property": "orbital make-up of the electronic states", "method": {"name": "r²SCAN+U (U = 1.7 eV on Mn and 1 eV on Np), with Löwdin's projections of the states", "program": "dft", "known_error": "We haven't tested it with a U on an f shell, and without a U another choice of orbitals often changes a share by 10 to 60% of itself, and typically moves a centre by 0.1 eV, or by 0.3 for an early metal's d and 0.7 for a metal's p."}, "notes": ["The DFT code projects the states on free atoms' orbitals, made orthogonal by Löwdin's method, and our own script averages over energy, so counts and shares are approximate.", "A shell's centre is the mean energy of the middle 80% of its filled states, over all its element's atoms, and its marks are the means around their 10% and 90% points. Its count includes its share of the bonds, so a formally empty shell has one too.", "Energies are from the valence-band top, and states are counted down to −12 eV, or −17 for Np 6d and Br 4p. A shell may have gaps between its marks, so its centre is a mean and needn't be a level. Weight in a distant band can pull a mark far out, and the centre too.", "The U lowers the filled states of the shell that it acts on and raises the empty ones, so these figures depend on its size.", "In reality the 5f states of Np are much changed by spin–orbit coupling and by correlation, which are left out, so their figures are only a rough guide.", "The shares of the highest filled and the lowest empty state are means over any states that are degenerate with them. Those within 0.3 eV can differ, since a flatter band nearby can outweigh that state.", "The rest of the states lies in shells that aren't named, such as most elements' outer s, or in no orbital, as between the atoms. Most metals' empty p shells aren't projected on, so their neighbours' counts and shares take in part of that weight.", "The d shell of Np is wide enough to take in part of the neighbours' states, so its weight in the filled states can be too high.", "These states are calculated without spin–orbit coupling, which would split Br 4p.", "The remaining notes are on the crystal's structure and ground state.", "The ground state's moments on neptunium are the spins alone, without the orbital moments that spin–orbit coupling brings. The real moments on neptunium, and their order, may be quite different, or they may vanish.", "In our tests on five chlorides and bromides, the gap in r²SCAN with a U was up to 1.5 eV too narrow.", "r²SCAN+U can choose the wrong magnetic order, or give one to a crystal that really has none."], "caution": "The crystal's structure or ground state is in some doubt; see the notes after the results.", "values": {"filled_shells": {"Mn 3d": {"electrons_per_atom": 5.2, "centre_eV": -3.29, "lower_mark_eV": -4.0, "upper_mark_eV": -1.2}, "Np 6d": {"electrons_per_atom": 2.2, "centre_eV": null, "lower_mark_eV": null, "upper_mark_eV": -1.1}, "Np 5f": {"electrons_per_atom": 3.8, "centre_eV": -1.3, "lower_mark_eV": -1.9, "upper_mark_eV": -0.4}, "Br 4p": {"electrons_per_atom": 5.3, "centre_eV": -1.6, "lower_mark_eV": -3.2, "upper_mark_eV": -0.5}}, "shares_within_0.3_eV_of_the_valence_band_top_percent": {"Br 4p": 77, "Np 5f": 12, "Mn 3d": 10, "Np 6d": 1, "the rest": 1}, "shares_within_0.3_eV_of_the_conduction_band_bottom_percent": {"Np 5f": 82, "Br 4p": 16, "the rest": 2}, "shares_of_the_highest_filled_state_percent": {"Br 4p": 68, "Np 5f": 19, "Mn 3d": 12, "the rest": 1}, "shares_of_the_lowest_empty_state_percent": {"Np 5f": 88, "Br 4p": 8, "the rest": 4}, "other_spins_edge_below_the_valence_band_top_eV": 0.42, "other_spins_edge_above_the_conduction_band_bottom_eV": 1.01, "top_and_bottom_have_opposite_spins": false}, "structure": {"cell": {"a": 6.82, "c": 18.824}, "sites": [["Mn", "3a", 0, 0, 0], ["Np", "3b", 0, 0, 0.5], ["Br", "18f", 0.0049, 0.3437, 0.7483]], "relaxed_in": "r²SCAN+U (U = 1.7 eV on Mn and 1 eV on Np)", "starting_structure": "a calculated one from the Alexandria database"}, "ground_state": {"method": "r²SCAN+U", "program": "dft", "energy_above_hull_meV_per_atom": 14, "magnetic_order": "ferromagnetic"}, "notes_on_the_results": {"notes": ["Part of Np 6d lies far down, among the s bands, which pull its lower mark down to −13.9 eV, and can pull its centre too, which comes out at −3.94 eV, so neither is given as a value.", "The remaining notes are on the crystal's structure and ground state.", "The electrons with a U may settle in several states, and this is the lowest that a search found in this cell."]}, "run_times": {"this_property": ["r²SCAN+U single point with density of states (8 atoms, 5×5×5 k-mesh, 10×10×10 k-mesh for the density of states, spin-polarised): 50 s on 16 vCPUs (Intel Xeon)."]}}